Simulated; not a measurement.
{"formula": "Sr(OH)2", "space_group": "Pnma", "property": "relaxed structure and ground state", "method": {"name": "AM05", "program": "VASP 6.6.1", "in_general": "The crystal is relaxed with density functional theory in VASP, a plane-wave PAW code, using AM05, a GGA functional, with spin. DFT starts from a learned potential's guess (PET-MAD or PET-OMat) where that lies near the starting structure, and from the starting structure too where the guess goes far. A few collinear magnetic orders are tried wherever a moment survives, and the relaxation keeps the starting symmetry unless such an order lowers it. All this is at 0 K, for perfectly ordered crystals, without zero-point energy, spin–orbit coupling, a Hubbard U or long-range dispersion forces. VASP gives the energies, forces and stresses, and our own optimiser moves the atoms and the cell, with the stress corrected for the finite cutoff."}, "values": {"volume_Å3_per_atom": 11.57, "density_g_per_cm3": 3.49, "band_gap_eV": 4.22, "least_direct_gap_eV": 4.42, "magnetic_order": "none"}, "structure": {"cell": {"a": 9.914, "b": 3.914, "c": 5.965}, "sites": [["Sr", "4c", 0.1579, 0.25, 0.1024], ["O", "4c", 0.3723, 0.25, 0.8761], ["O", "4c", 0.3953, 0.25, 0.3476], ["H", "4c", 0.4044, 0.25, 0.1824], ["H", "4c", 0.4706, 0.25, 0.872]], "relaxed_in": "AM05", "starting_structure": "a calculated one from the Materials Project", "before_relaxation": {"space_group": "Pnma", "cell": {"a": 9.838, "b": 3.913, "c": 6.011}, "sites": [["Sr", "4c", 0.1595, 0.25, 0.1024], ["O", "4c", 0.3752, 0.25, 0.8731], ["O", "4c", 0.3937, 0.25, 0.3457], ["H", "4c", 0.4079, 0.25, 0.1849], ["H", "4c", 0.4735, 0.25, 0.8713]]}}, "notes_on_the_results": {"notes": ["Relaxed Sr(OH)₂: space group Pnma, 20 atoms in the primitive cell, 11.57 Å³ per atom, 3.49 g/cm³", "Neighbours: Sr has 7 O at 2.52 to 2.77 Å. O1 has 1 H at 0.97 Å and 3 Sr (1 at 2.52 and 2 at 2.57 Å). O2 has 1 H at 0.99 Å and 4 Sr (2 at 2.53, 1 at 2.62 and 1 at 2.77 Å). H1 has 1 O at 0.99 Å, and faces 1 O at 1.85 Å (O–H···O 165°). H2 has 1 O at 0.97 Å, and faces 2 O at 2.70 Å (O–H···O 120°). The shortest Sr–Sr distance is 3.89 Å.", "Elemental O couldn't be calculated in AM05, so there is no formation energy.", "Magnetism: no moments survive from a start with parallel spins.", "Band gap (AM05): 4.22 eV, indirect, from the zone-boundary point k = (0, 0, 0.5) to Γ. The least direct gap is 4.42 eV, at Γ. Here k is in the reciprocal axes of the conventional cell."]}, "run_times": {"this_calculation": ["VASP, AM05 single point, 2 runs (20 atoms): 64 s (108 k-points) and 80 s (24 k-points, spin-polarised, light settings) on 32 vCPUs (AMD EPYC).", "The learned potential PET-OMat, finite-difference Hessian to precondition DFT's relaxation (20 atoms): 9 s on 4 vCPUs (Intel Xeon).", "VASP, AM05 relaxation (20 atoms, 24 k-points, 5 steps): 87 s on 32 vCPUs (Intel Xeon).", "VASP, AM05 single point with band energies (20 atoms, 40 k-points, bands at 101 k-points): 64 s on 32 vCPUs (Intel Xeon).", "Together these used 2.6 vCPU-hours."]}}